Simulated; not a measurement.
{"formula": "La3Pt2Si2N3", "space_group": "I4/mmm", "property": "surface energy and work function", "of": {"face": "(1 0 1)", "terminations": ["half a plane of La, with N at 0.44 Å and La at 0.88 Å beneath it as cut", "half a plane of La, with Pt at 0.53 Å beneath it as cut"]}, "method": {"name": "r²SCAN on a slab", "program": "dft", "known_error": "In our r²SCAN tests, work functions were 0.2 eV too low on average and up to 0.7 (37 faces of 16 crystals), and five elements' mean surface energies within 21% of measurement; compounds' are untested."}, "notes": ["The surface stress is rough: in our test on one face of a metal, it went from 0.8 to 1.9 N/m with the mesh and the thickness.", "The cut leaves half of one plane on each side, and a face that ends in a whole plane can have very different values.", "The cut breaks 18.0 La–La (3.76 to 3.92 Å), 14.6 La–N (2.55 to 2.77 Å), 9.0 La–Si (3.22 Å), 4.5 Pt–Pt (2.77 Å) and 4.5 Pt–Si (2.42 Å) bonds per nm², for the two new faces together.", "The slab's two sides differ, so its energy and stress are their means, and any pair of numbers is in the order of the terminations.", "The slab is bare and stoichiometric. A learned potential (PET-OMat) chose its cut and starting positions, from which r²SCAN relaxed it, with its middle held. A reconstruction may have been missed, and no other thickness was tried.", "The values leave out spin–orbit coupling."], "structure": {"cell": {"a": 3.922, "c": 22.356}, "sites": [["La", "2a", 0, 0, 0], ["La", "4e", 0, 0, 0.3861], ["Pt", "4d", 0, 0.5, 0.25], ["Si", "4e", 0, 0, 0.1867], ["N", "2b", 0, 0, 0.5], ["N", "4e", 0, 0, 0.1096]], "relaxed_in": "r²SCAN", "starting_structure": "a calculated one, made by putting other elements into a structure from the Materials Project or the Crystallography Open Database and relaxing it with the learned potential PET-OMat", "slab": {"atoms": 60, "thickness_A": 11.6, "surface_cell": {"a": 7.84, "b": 11.52, "gamma": 99.8}}}, "values": {"mean_surface_energy_J_per_m2": 1.31, "work_function_eV": [2.09, 2.99], "mean_tensile_surface_stress_averaged_over_directions_N_per_m": 0.1, "outer_atoms_move_out_from_slab_middle_A": [{"La": -0.21}, {"La": -0.27}]}, "ground_state": {"method": "r²SCAN", "program": "dft", "energy_above_hull_meV_per_atom": 42, "magnetic_order": "none"}, "notes_on_the_results": {"notes": ["Another cut of this face gives 1.27 J/m², as the mean of its two sides."]}, "run_times": {"this_property": ["The learned potential PET-OMat, first guess at the structure, which DFT may not use (10 atoms): 9 s on 4 vCPUs (AMD EPYC).", "The learned potential PET-OMat, screening and relaxations of candidate slabs, 3 runs (at most 112 atoms): from 49 s (1 face) to 4.0 min (14 faces) on 16 vCPUs, summing to 6.0 min.", "r²SCAN relaxation in a fixed cell, 4 runs (cell with vacuum): from 24 s (10 atoms, 100 k-points, 5 steps) to 6.5 min (60 atoms, 20 k-points, 8 steps) on 16 vCPUs (Intel Xeon), summing to 11 min.", "r²SCAN single point, 8 runs: from 27 s (10 atoms, 196 k-points, cell with vacuum) to 4.9 min (60 atoms, 35 k-points, cell with vacuum) on 16 vCPUs (Intel Xeon), summing to 12 min.", "Together these used 7.5 vCPU-hours.", "These runs were for 4 cuts of its faces together."]}}